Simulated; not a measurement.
{"formula": "SrCo2P2N", "space_group": "I4/mmm", "property": "magnetocrystalline anisotropy and orbital moments", "method": {"name": "r²SCAN with spin–orbit coupling, in the projected form, by second variation, summed by tetrahedra", "program": "dft", "known_error": "On 20 ferromagnetic metals in our tests, given their measured structures and orders, it had the measured easy direction for 16 and the anisotropy constant within a factor of two for 10, but another order can reverse its sign. r²SCAN has no unique form for spins that can tilt. On 60 random magnets with small cells, in the DFT code but with smearing, older PAW data and coarser k-meshes, the spin–orbit part in its multicollinear form, which we trust less, differed from the projected form's by a median of 21%, and had the other sign for 6. In the projected form, second variation came within 10% of self-consistent runs for 56 of the 58 of those that had both."}, "notes": ["The anisotropy is for 0 K, and includes the dipolar energy. We haven't tested the orbital moments against measurements."], "caution": "Some of these results are doubtful; see the notes after them.", "structure": {"cell": {"a": 3.762, "c": 11.327}, "sites": [["Sr", "2a", 0, 0, 0], ["Co", "4d", 0, 0.5, 0.25], ["P", "4e", 0, 0, 0.3492], ["N", "2b", 0, 0, 0.5]], "relaxed_in": "r²SCAN", "starting_structure": "a calculated one, made by putting other elements into a structure from the Materials Project or the Crystallography Open Database and relaxing it with the learned potential PET-OMat"}, "values": {"anisotropy_constant_MJ_per_m3": -0.026, "anisotropy_energy_meV_per_magnetic_atom": -0.0064, "easy_plane_at_right_angles_to": "c", "direction_is_clear_of_the_k_point_error": false, "spin_magnetisation_T": 0.09, "orbital_moments_μB": {"spins along c": {"Co": 0.011}, "spins along a": {"Co": 0.002}}}, "ground_state": {"method": "r²SCAN", "program": "dft", "energy_above_hull_meV_per_atom": 39, "magnetic_order": "ferromagnetic", "kind_of_order_is_decided_in_this_method": false}, "notes_on_the_results": {"notes": ["Spin–orbit coupling is added to the collinear state by second variation. In r²SCAN the spin moments within atomic spheres are Co 0.37 μB.", "The spins come out lying in the plane at right angles to c. Along c they cost 0.0064 meV per magnetic atom more, so K = −0.0256 MJ/m³, to within about 0.0187 from the k-points and how they are summed. K is too near its error, so which direction is easier isn't settled.", "In meV per magnetic atom, the energy along a less that along c is made of −0.0146 from spin–orbit coupling in second variation with smearing, +0.0094 from removing the smearing and −0.0011 from the dipolar fields between the atoms (without a sample's shape). Half the change in each element's spin–orbit energy is Sr −0.0001, Co −0.0131, P +0.0002, N −0.0001. That splits what two elements cause together equally between them, and would add up to the first part if second order were exact. The shares leave out what removing the smearing adds, so they are at best a rough guide to which element causes the anisotropy.", "Orbital moments are means over a site's atoms, projected on orthogonalised (Löwdin) atomic orbitals, in second variation, and positive where parallel to the atom's spin.", "The anisotropy field 2|K|/M would be 0.73 T, but no field, magnetic hardness or energy product is given as a value, since K's sign isn't settled.", "The dipolar part is summed over the spin density of the run without spin–orbit coupling. It leaves out each atom's field on itself, taking an atom to be all the points that lie nearest to it.", "In its projected form, r²SCAN sees the spin density only along the direction that is being tested, so a tilt of the spins away from that direction has no exchange field.", "The finest k-mesh has 4,096 points. The directions' energies are summed on it by tetrahedra, which have no smearing but converge more slowly with the k-mesh. The density, the spin and orbital moments and the elements' shares have a Gaussian smearing of 0.1 eV. The PAW data and the cutoff, of 561 eV, are the defaults of the DFT code.", "The remaining notes are on the crystal's structure and ground state.", "The magnetic order is undecided, since the lowest states are too close to rank with confidence. DFT often gives a metal weak moments that the real one lacks, so this one's may not be real."]}, "run_times": {"this_property": ["r²SCAN single point (6 atoms, 512 k-points, spin-polarised): 13 s on 4 vCPUs (Intel Xeon).", "NumPy and SciPy, dipolar sum over the spin density: 2 s on 4 vCPUs (Intel Xeon).", "r²SCAN single point with force-theorem magnetic anisotropy, continued from the converged state, 2 runs (6 atoms, 512 k-points, spin-polarised): 30 s and 82 s (4,096-point k-mesh for the non-self-consistent bands) on 4 vCPUs (Intel Xeon).", "Together these used 8.5 vCPU-minutes."]}}